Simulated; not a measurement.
{"formula": "Ra2PuS6", "space_group": "P4_2/nmc", "property": "altermagnetism and spin splitting", "method": {"name": "r²SCAN+rVV10", "program": "dft", "known_error": "Its classing of a given order agreed with a second analysis for all 137 antiferromagnets in our tests, so it is as sure as the calculated order and structure."}, "notes": ["These values belong to the calculated collinear order, which may well not be the real one, and another order would have others.", "The values leave out spin–orbit coupling.", "The remaining notes are on the crystal's structure and ground state.", "Nearly all the compounds of Ra from which the hull is built are copies of like elements' compounds, so a missing competing phase is likelier than usual.", "A partly filled 5f shell has several states in r²SCAN, and a calculation can end in one that is up to 0.1 eV per atom above the lowest, with another gap and another ranking of the magnetic orders.", "The moments on plutonium are the spins alone, without the orbital moment, which opposes the spin and is usually as large or larger. The real moments on plutonium, and their order, may be quite different, or they may vanish. With five 5f electrons plutonium's real moment is about 1 μB at most, and with six it is zero, so a larger spin here doesn't mean a larger real moment.", "r²SCAN puts the filled 5f levels of plutonium too high and the empty ones too low, so the real gap may be much wider than r²SCAN's.", "With spin–orbit coupling a gap in r²SCAN+rVV10 is usually too narrow, so it needn't be nearer the real one than the gap without.", "r²SCAN+rVV10 can choose the wrong magnetic order, or give one to a crystal that really has none."], "caution": "The crystal's structure or ground state is in some doubt; see the notes after the results.", "structure": {"origin_choice": 2, "cell": {"a": 5.511, "c": 15.95}, "sites": [["Ra", "4c", 0.75, 0.25, 0.1171], ["Pu", "2a", 0.75, 0.25, 0.75], ["S", "4d", 0.25, 0.25, 0.2302], ["S", "8g", 0.25, 0.5627, 0.4143]], "relaxed_in": "r²SCAN+rVV10", "starting_structure": "a guess, made by putting other elements into another crystal's structure, with its cell estimated from like compounds, by learned potentials and a fit to DFT's volumes"}, "values": {"is_altermagnet": false, "largest_spin_moment_within_a_sphere_μB": 4.08}, "ground_state": {"method": "r²SCAN+rVV10", "program": "dft", "energy_above_hull_meV_per_atom": 0, "magnetic_order": "antiferromagnetic", "kind_of_order_is_decided_in_this_method": false}, "notes_on_the_results": {"notes": ["In the calculated order, spins are parallel out to 7.79 Å, and opposed in all of the Pu–Pu pairs at 8.88 Å and in none at 11.02 Å. The real crystal's pattern can be another.", "It isn't an altermagnet, since an inversion takes one spin's atoms to the other's, which makes the two spins' bands the same at every k-point. None of the orders that were searched is one.", "The remaining notes are on the crystal's structure and ground state.", "The magnetic order is undecided, since the lowest states are too close to rank with confidence.", "A distortion to a lower symmetry strains the crystal by up to 0.7% and shifts atoms by up to 0.03 Å, which is averaged out in the structure that is given."]}}